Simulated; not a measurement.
{"formula": "C6H8Ag2N4O6S", "space_group": "P-1", "property": "relaxed structure and formation energy", "method": {"name": "r²SCAN+rVV10", "program": "dft", "known_error": "On molecular and organic crystals with hydrogen in our tests, none with a Hubbard U, it put 14 formation energies 0.1 eV per atom below their measured enthalpies, and made volumes 5% too small, on average. Its competing phases and elements may have used any of our builds. Put on one zero, their energies agreed within 0.13 meV per atom in nine of ten, but about one magnetic run in fifty ended in another state."}, "notes": ["The hull is built from a list of measured and predicted phases of these elements, in the same method. Most of those were relaxed by a learned potential and then loosely by DFT, which in a few left the potential's cell as it was.", "In our tests the cohesive energies of 22 transition metals missed by 0.4 eV per atom on average, and a compound carries its elements' errors in proportion.", "The formation energy leaves out zero-point energy, which matters with so much hydrogen.", "An organic compound can lie far above the hull and still keep, since its bonds change only over high barriers.", "The groups are judged by their atoms' distances, and leave out bonds to metals.", "A label such as Ag1 counts that element's sites, in the structure's order.", "The formation energy is relative to fcc Ag, graphite, O₂ molecules, N₂ molecules, H₂ molecules and orthorhombic S₈.", "Our list of phases has no other structure of this formula, so none was compared.", "r²SCAN+rVV10 puts Cu's and Ag's filled d levels too high, so such a compound's gap is typically 0.6 to 1.1 eV too narrow, and can close."], "values": {"formation_energy_eV_per_atom": -0.392, "energy_above_hull_meV_per_atom": 294, "cohesive_energy_eV_per_atom": 4.49, "band_gap_eV": 1.45, "gap_is_direct": false, "least_direct_gap_eV": 1.55, "density_g_per_cm3": 2.89, "volume_Å3_per_atom": 10.21, "magnetic_order": "none", "covalent_groups_of_non_metals_per_formula_unit": {"C6H4N4": 1, "SO4": 1, "H2O": 2}, "dimensions_of_bonding": 2, "is_polar": false, "nearest_neighbours_Å": {"O–H": 0.98, "C–H": 1.08, "C–N": 1.31, "C–C": 1.39, "O–S": 1.48, "Ag–N": 2.21}, "neighbours": {"Ag1": "2 N at 2.26 and 2.31 Å, 3 O (1 at 2.42, 1 at 2.51 and 1 at 2.73 Å) and 2 Ag at 3.13 and 3.18 Å [2 more N at 3.06 to 3.11 Å]", "Ag2": "2 N at 2.21 and 2.27 Å, 3 O (1 at 2.36, 1 at 2.60 and 1 at 2.93 Å) and 2 Ag at 3.13 and 3.18 Å [2 more N at 3.00 to 3.06 Å]", "C1, C2, C5 and C6": "1 H at 1.08 to 1.09 Å, 1 N at 1.31 Å and 1 C at 1.41 Å (N–C–C 121 to 122°)", "C3 and C4": "3 C at 1.39 to 1.41 Å", "O1": "1 S at 1.48 Å and 2 Ag at 2.42 and 2.73 Å", "O2": "2 H at 0.98 Å (107° apart)", "O3": "1 S at 1.50 Å and 2 Ag at 2.36 and 2.51 Å", "O4": "1 S at 1.48 Å and 1 Ag at 2.93 Å (S–O–Ag 85°)", "O5": "1 S at 1.49 Å", "O6": "2 H at 0.98 Å (105° apart) and 1 Ag at 2.60 Å", "N1, N2, N3 and N4": "1 C at 1.31 Å, 1 N at 1.36 to 1.37 Å (C–N–N 120 to 121°) and 1 Ag at 2.21 to 2.31 Å", "H1, H2, H4 and H5": "1 C at 1.08 to 1.09 Å", "H3, H6, H7 and H8": "1 O at 0.98 Å, facing 1 O at 1.78 to 1.87 Å (O–H···O 163 to 177°)", "S": "4 O (2 at 1.48, 1 at 1.49 and 1 at 1.50 Å)"}, "shortest_distances_of_other_pairs_Å": {"Ag–S": 3.16, "Ag–C": 3.18}, "lowest_mixture_of_other_formulas": [{"formula": "C3H3O3N3", "space_group": "C2/c", "share_of_atoms": 0.444, "formation_energy_eV_per_atom": -0.711, "structure_is_from": "the Materials Project"}, {"formula": "NH4HCO3", "space_group": "Pccn", "share_of_atoms": 0.37, "formation_energy_eV_per_atom": -0.965, "structure_is_from": "the Materials Project"}, {"formula": "Ag2S", "space_group": "P2_1/c", "share_of_atoms": 0.111, "formation_energy_eV_per_atom": -0.107, "structure_is_from": "the Materials Project"}, {"formula": "C", "share_of_atoms": 0.074}], "energy_above_that_mixture_meV_per_atom": 294}, "measured": ["The calculation began from the structure of COD 2015988 (doi:10.1107/S0108270107021154).", "Measured: volume 10.87 Å³/atom (273 K, diffraction)."], "structure": {"cell": {"a": 8.092, "b": 8.686, "c": 8.888, "alpha": 87.03, "beta": 74.15, "gamma": 66.77}, "sites": [["Ag", "2i", 0.0693, 0.205, 0.4467], ["Ag", "2i", 0.2628, 0.4594, 0.3817], ["C", "2i", 0.1247, 0.1968, 0.792], ["C", "2i", 0.1408, 0.1877, 0.0696], ["C", "2i", 0.1647, 0.2518, 0.9192], ["C", "2i", 0.2239, 0.3837, 0.8973], ["C", "2i", 0.2399, 0.4529, 0.7496], ["C", "2i", 0.2583, 0.4423, 0.026], ["O", "2i", 0.1174, 0.9404, 0.3293], ["O", "2i", 0.235, 0.8119, 0.9276], ["O", "2i", 0.2798, 0.7041, 0.4673], ["O", "2i", 0.3804, 0.699, 0.1833], ["O", "2i", 0.4315, 0.8855, 0.3454], ["O", "2i", 0.4783, 0.8416, 0.6512], ["N", "2i", 0.1375, 0.2697, 0.6588], ["N", "2i", 0.1682, 0.252, 0.1862], ["N", "2i", 0.1953, 0.3991, 0.6377], ["N", "2i", 0.2279, 0.3809, 0.1636], ["H", "2i", 0.0758, 0.0963, 0.8], ["H", "2i", 0.0954, 0.0853, 0.0952], ["H", "2i", 0.298, 0.7873, 0.0105], ["H", "2i", 0.2858, 0.5555, 0.7234], ["H", "2i", 0.306, 0.5436, 1.0168], ["H", "2i", 0.3248, 0.8207, 0.8319], ["H", "2i", 0.4473, 0.8532, 0.5511], ["H", "2i", 0.4764, 0.0704, 0.3426], ["S", "2i", 0.3021, 0.8086, 0.3293]], "relaxed_in": "r²SCAN+rVV10", "before_relaxation": {"source": "a measured one from the Crystallography Open Database", "space_group": "P-1", "cell": {"a": 8.373, "b": 8.779, "c": 8.901, "alpha": 85.93, "beta": 74.33, "gamma": 68.82}, "sites": [["Ag", "2i", 0.0704, 0.1888, 0.4415], ["Ag", "2i", 0.2824, 0.4572, 0.3666], ["C", "2i", 0.1145, 0.204, 0.787], ["C", "2i", 0.1206, 0.2018, 0.0682], ["C", "2i", 0.1528, 0.2603, 0.914], ["C", "2i", 0.2201, 0.3845, 0.8869], ["C", "2i", 0.244, 0.4481, 0.7353], ["C", "2i", 0.2548, 0.4426, 0.0148], ["O", "2i", 0.1358, 0.9262, 0.3268], ["O", "2i", 0.2345, 0.8173, 0.9422], ["O", "2i", 0.2782, 0.7169, 0.482], ["O", "2i", 0.3774, 0.6877, 0.2081], ["O", "2i", 0.4309, 0.8861, 0.3432], ["O", "2i", 0.4804, 0.8361, 0.6652], ["N", "2i", 0.1374, 0.2687, 0.6496], ["N", "2i", 0.1473, 0.2654, 0.1831], ["N", "2i", 0.2034, 0.3934, 0.6233], ["N", "2i", 0.2176, 0.3877, 0.1554], ["H", "2i", 0.0704, 0.1156, 0.8025], ["H", "2i", 0.0779, 0.1125, 0.0884], ["H", "2i", 0.2755, 0.7989, 0.0218], ["H", "2i", 0.2916, 0.5342, 0.714], ["H", "2i", 0.3074, 0.5251, 0.9975], ["H", "2i", 0.3197, 0.8088, 0.8615], ["H", "2i", 0.45, 0.8303, 0.5827], ["H", "2i", 0.4839, 0.0839, 0.3418], ["S", "2i", 0.308, 0.8064, 0.3382]]}}, "notes_on_the_results": {"notes": ["DFT reaches this structure both by itself and after a learned potential has taken the relaxation's first steps. No distortion of lower symmetry was looked for, except any that an order of spins or orbitals brings, so the crystal may be unstable against one.", "Its volume ends 6% smaller than in the measured structure from which it began. The calculation leaves out thermal and zero-point expansion.", "Through its 3 O and 2 N, Ag1 shares edges with 1 Ag and 1 S, and corners with 1 Ag (Ag–O–Ag 81°) and 1 S. Through its 3 O and 2 N, Ag2 shares an edge with 1 S, and a corner with 1 Ag (Ag–O–Ag 81°). Through its 4 O, S shares edges with 2 Ag, and a corner with 1 Ag. That count leaves out C.", "The strongest bonds, judged by their lengths, form layers and separate H₂O groups, and the shortest contact between those is O–H at 1.79 Å. Between atoms other than H it is O–O at 2.77 Å.", "The relaxed crystal is itself among the listed phases, and the Materials Project or the COD lists a sample in its space group.", "No moments survive from a start with parallel spins.", "The band gap is indirect, from the zone-boundary point k = (0.5, 0.5, 0.5) to Γ. The least direct gap lies at a point near k = (0.09, 0.38, 0.06). Here k is in the reciprocal axes of the conventional cell."]}, "run_times": {"relaxation_and_ground_state": ["The learned potential PET-MAD, first guess at the structure, which DFT may not use (54 atoms): 44 s on 4 vCPUs (AMD EPYC).", "r²SCAN+rVV10 single point, 2 runs (54 atoms, 18 k-points, spin-polarised): 16 to 17 s each on 16 vCPUs (AMD EPYC).", "r²SCAN+rVV10 relaxation, 4 runs (54 atoms): from 20 s (18 k-points, 6 steps) to 46 s (18 k-points, 14 steps) on 16 vCPUs (AMD EPYC), summing to 1.9 min.", "r²SCAN+rVV10 single point with band energies, 3 runs (54 atoms, 3×3×3 k-mesh): from 20 s (bands at 15 k-points) to 36 s (bands at 107 k-points) on 16 vCPUs, summing to 80 s.", "Together these used 64 vCPU-minutes."]}}